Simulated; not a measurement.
{"material": "amorphous Al₀.₅Ti₀.₅O₁.₅N₀.₁₇ on GaN", "family": "amorphous insulators on GaN and silicon carbide", "design": {"channel": "GaN", "host": "Al", "guest": "Ti", "share": 0.5, "nitrogen": 0.1}, "what": "one periodic stack of amorphous Al₀.₅Ti₀.₅O₁.₅N₀.₁₇ and GaN(0001), with two interfaces", "formula": "Al22Ga120Ti22H18N128O74", "method": "Quenched from the melt with the learned potential PET-MAD, and partly relaxed in r²SCAN with the channel's inner planes held. The barriers use this stack's line-up, HSE06 edges for the channel, and dielectric-dependent PBE0 edges for the vibrating glass. The channel is two mirrored halves, whose backs are capped with hydrogen and face each other across a gap.", "check_against_measurements": {"summary": "Barriers for holes were compared with 18 photoemission values from three groups, mostly of simple oxides on GaN. A change of insulator within one group's values was 0.63 eV off, against 1.03 eV for predicting no change, but among the metal oxides alone it was hardly better than predicting no change. Barriers for electrons failed the same check (1.6 eV off, no better than no change), and oxynitrides, the interface's own dipole and the other properties are unchecked.", "properties": {"barrier for holes": {"bar": "missed, with an error in a change of 0.63 eV, where 0.5 was allowed and predicting no change gives 1.03", "least_change_taken_as_resolved": "0.65 eV"}}, "failed": {"barrier for electrons": "an error in a change of 1.63 eV, against a bar of 0.50 and 1.60 for predicting no change"}}, "known_limit": "Against 12 measured cases on GaN and SiC, ten of this method's conduction edges were within about 0.8 eV, as often high as low. MgO's was about 3 eV too low, and that of an oxide of Al and Ti 1.5 eV too high. So a change in the barrier for electrons between insulators was no better than predicting none.", "caveats": ["By our own rule, a cell is partly crystallised if its cations' strongest Bragg peak is over half a perfect crystal's. Glassy ones have 0.15 to 0.4 of it, and some lie between.", "The hybrid's gaps of these glasses can miss those of real films by about 2 eV either way. Silica's is 9.9 eV against a measured 8.9 (Afanas'ev and Stesmans, 2000), and MgO's barriers on GaN are 2.3 eV for holes and 0.1 for electrons, against a measured 1.2 and 2.8 (Supardan and colleagues, 2019)."], "why_null": "On GaN, this method put the conduction edge about 3 eV too low for MgO, and 1.5 eV too high for an oxide of Al and Ti, so it gives no barrier for electrons for insulators like those.", "against_photoemission": "This very pair wasn't compared. In the check's Al₀.₆₄Ti₀.₃₆O₁.₆₈ on GaN, the insulator's conduction edge over the channel's valence edge is 1.55 eV above one group's measured value, and the barrier for holes is 0.66 eV above one group's measured value. Nitrogen moves the valence edge, and this design may miss by another amount.", "quench_ps": 14.1, "partly_crystallised": false, "strongest_bragg_peak_of_the_cations": 0.168, "barriers_ev": {"electrons": null, "holes": 0.579}, "r2scan_gap_at_one_k_point_ev": 1.764, "largest_force_left_ev_angstrom": 0.066, "structure_from_learned_potential": {"lattice_angstrom": [[9.567, 5.524, 0.0], [-9.567, 5.524, 0.0], [0.0, 0.0, 45.847]], "sites_fractional": [["Ga", 0.9959, 0.5005, 0.6138], ["Ga", 0.1671, 0.8349, 0.6118], ["Ga", 0.9964, 0.9956, 0.6053], ["Ga", 0.1586, 0.3359, 0.6119], ["Ga", 0.3219, 0.6632, 0.6125], ["Ga", 0.3306, 0.1706, 0.6093], ["Ga", 0.4937, 0.5058, 0.6123], ["Ga", 0.6576, 0.8307, 0.611], ["Ga", 0.4929, 0.9988, 0.6126], ["Ga", 0.6614, 0.3309, 0.6111], ["Ga", 0.8299, 0.6718, 0.612], ["Ga", 0.83, 0.1647, 0.6138], ["N", 0.1591, 0.6639, 0.5976], ["N", 0.3315, 0.005, 0.5969], ["N", 0.1611, 0.1667, 0.5977], ["N", 0.3268, 0.5008, 0.5972], ["N", 0.4896, 0.8317, 0.5979], ["N", 0.499, 0.3399, 0.5978], ["N", 0.6609, 0.667, 0.5976], ["N", 0.8289, 0.9982, 0.5992], ["N", 0.6639, 0.1626, 0.5982], ["N", 0.8284, 0.5024, 0.5994], ["N", 0.9998, 0.8323, 0.5966], ["N", 0.991, 0.3302, 0.598], ["Ga", 0.1658, 0.6656, 0.5555], ["Ga", 0.3334, 0.0002, 0.555], ["Ga", 0.1673, 0.1683, 0.5544], ["Ga", 0.3329, 0.5008, 0.5552], ["Ga", 0.4973, 0.8328, 0.5555], ["Ga", 0.5009, 0.3352, 0.5551], ["Ga", 0.6656, 0.6661, 0.5552], ["Ga", 0.8313, 0.0004, 0.5549], ["Ga", 0.6662, 0.1655, 0.5557], ["Ga", 0.8335, 0.5005, 0.556], ["Ga", 0.0006, 0.8317, 0.5543], ["Ga", 0.9987, 0.3332, 0.5557], ["N", 0.0, 0.5, 0.5414], ["N", 0.1667, 0.8333, 0.5414], ["N", 0.0, 0.0, 0.5414], ["N", 0.1667, 0.3333, 0.5414], ["N", 0.3333, 0.6667, 0.5414], ["N", 0.3333, 0.1667, 0.5414], ["N", 0.5, 0.5, 0.5414], ["N", 0.6667, 0.8333, 0.5414], ["N", 0.5, 0.0, 0.5414], ["N", 0.6667, 0.3333, 0.5414], ["N", 0.8333, 0.6667, 0.5414], ["N", 0.8333, 0.1667, 0.5414], ["Ga", 0.0, 0.5, 0.4987], ["Ga", 0.1667, 0.8333, 0.4987], ["Ga", 0.0, 0.0, 0.4987], ["Ga", 0.1667, 0.3333, 0.4987], ["Ga", 0.3333, 0.6667, 0.4987], ["Ga", 0.3333, 0.1667, 0.4987], ["Ga", 0.5, 0.5, 0.4987], ["Ga", 0.6667, 0.8333, 0.4987], ["Ga", 0.5, 0.0, 0.4987], ["Ga", 0.6667, 0.3333, 0.4987], ["Ga", 0.8333, 0.6667, 0.4987], ["Ga", 0.8333, 0.1667, 0.4987], ["N", 0.1667, 0.6667, 0.4847], ["N", 0.3333, 1.0, 0.4847], ["N", 0.1667, 0.1667, 0.4847], ["N", 0.3333, 0.5, 0.4847], ["N", 0.5, 0.8333, 0.4847], ["N", 0.5, 0.3333, 0.4847], ["N", 0.6667, 0.6667, 0.4847], ["N", 0.8333, 1.0, 0.4847], ["N", 0.6667, 0.1667, 0.4847], ["N", 0.8333, 0.5, 0.4847], ["N", 0.0, 0.8333, 0.4847], ["N", 1.0, 0.3333, 0.4847], ["Ga", 0.1667, 0.6667, 0.442], ["Ga", 0.3333, 1.0, 0.442], ["Ga", 0.1667, 0.1667, 0.442], ["Ga", 0.3333, 0.5, 0.442], ["Ga", 0.5, 0.8333, 0.442], ["Ga", 0.5, 0.3333, 0.442], ["Ga", 0.6667, 0.6667, 0.442], ["Ga", 0.8333, 1.0, 0.442], ["Ga", 0.6667, 0.1667, 0.442], ["Ga", 0.8333, 0.5, 0.442], ["Ga", 0.0, 0.8333, 0.442], ["Ga", 1.0, 0.3333, 0.442], ["N", 0.0, 0.5, 0.4281], ["N", 0.1667, 0.8333, 0.4281], ["N", 0.0, 0.0, 0.4281], ["N", 0.1667, 0.3333, 0.4281], ["N", 0.3333, 0.6667, 0.4281], ["N", 0.3333, 0.1667, 0.4281], ["N", 0.5, 0.5, 0.4281], ["N", 0.6667, 0.8333, 0.4281], ["N", 0.5, 0.0, 0.4281], ["N", 0.6667, 0.3333, 0.4281], ["N", 0.8333, 0.6667, 0.4281], ["N", 0.8333, 0.1667, 0.4281], ["Ga", 0.0, 0.5, 0.3854], ["Ga", 0.1667, 0.8333, 0.3854], ["Ga", 0.0, 0.0, 0.3854], ["Ga", 0.1667, 0.3333, 0.3854], ["Ga", 0.3333, 0.6667, 0.3854], ["Ga", 0.3333, 0.1667, 0.3854], ["Ga", 0.5, 0.5, 0.3854], ["Ga", 0.6667, 0.8333, 0.3854], ["Ga", 0.5, 0.0, 0.3854], ["Ga", 0.6667, 0.3333, 0.3854], ["Ga", 0.8333, 0.6667, 0.3854], ["Ga", 0.8333, 0.1667, 0.3854], ["N", 0.1667, 0.6667, 0.3714], ["N", 0.3333, 1.0, 0.3714], ["N", 0.1667, 0.1667, 0.3714], ["N", 0.3333, 0.5, 0.3714], ["N", 0.5, 0.8333, 0.3714], ["N", 0.5, 0.3333, 0.3714], ["N", 0.6667, 0.6667, 0.3714], ["N", 0.8333, 1.0, 0.3714], ["N", 0.6667, 0.1667, 0.3714], ["N", 0.8333, 0.5, 0.3714], ["N", 0.0, 0.8333, 0.3714], ["N", 1.0, 0.3333, 0.3714], ["H", 0.3333, 1.0, 0.3492], ["H", 0.1667, 0.1667, 0.3492], ["H", 0.3333, 0.5, 0.3492], ["H", 0.5, 0.8333, 0.3492], ["H", 0.6667, 0.6667, 0.3492], ["H", 0.6667, 0.1667, 0.3492], ["H", 0.8333, 0.5, 0.3492], ["H", 0.0, 0.8333, 0.3492], ["H", 1.0, 0.3333, 0.3492], ["Ga", 0.0025, 0.4994, 0.0009], ["Ga", 0.1711, 0.8312, 0.0005], ["Ga", 0.9973, 0.9979, 0.0015], ["Ga", 0.1697, 0.3327, 0.002], ["Ga", 0.3351, 0.6622, 0.9962], ["Ga", 0.3366, 0.1673, 0.0024], ["Ga", 0.5027, 0.5008, 0.9983], ["Ga", 0.6688, 0.8318, 0.0012], ["Ga", 0.5017, 0.002, 0.9993], ["Ga", 0.6605, 0.3299, 0.0025], ["Ga", 0.833, 0.6533, 0.9945], ["Ga", 0.8343, 0.1691, 0.0029], ["N", 0.1713, 0.6658, 0.0138], ["N", 0.3352, 0.9992, 0.0147], ["N", 0.1657, 0.1633, 0.0146], ["N", 0.3363, 0.4994, 0.0141], ["N", 0.4991, 0.8321, 0.0121], ["N", 0.4971, 0.3348, 0.0156], ["N", 0.6753, 0.6674, 0.0128], ["N", 0.8338, 0.0004, 0.0151], ["N", 0.6652, 0.1646, 0.0152], ["N", 0.8337, 0.4958, 0.014], ["N", 0.9979, 0.8272, 0.0107], ["N", 0.0032, 0.3334, 0.0149], ["Ga", 0.1684, 0.6665, 0.0562], ["Ga", 0.334, 0.9998, 0.057], ["Ga", 0.1667, 0.1665, 0.0572], ["Ga", 0.3348, 0.501, 0.0563], ["Ga", 0.4989, 0.8327, 0.0557], ["Ga", 0.4995, 0.3344, 0.0573], ["Ga", 0.6684, 0.6661, 0.0557], ["Ga", 0.8331, 0.9998, 0.0574], ["Ga", 0.6657, 0.1661, 0.0573], ["Ga", 0.8337, 0.5005, 0.0564], ["Ga", 0.9987, 0.831, 0.0555], ["Ga", 0.0007, 0.3339, 0.0572], ["N", 0.0, 0.5, 0.0706], ["N", 0.1667, 0.8333, 0.0706], ["N", 0.0, 0.0, 0.0706], ["N", 0.1667, 0.3333, 0.0706], ["N", 0.3333, 0.6667, 0.0706], ["N", 0.3333, 0.1667, 0.0706], ["N", 0.5, 0.5, 0.0706], ["N", 0.6667, 0.8333, 0.0706], ["N", 0.5, 0.0, 0.0706], ["N", 0.6667, 0.3333, 0.0706], ["N", 0.8333, 0.6667, 0.0706], ["N", 0.8333, 0.1667, 0.0706], ["Ga", 0.0, 0.5, 0.1133], ["Ga", 0.1667, 0.8333, 0.1133], ["Ga", 0.0, 0.0, 0.1133], ["Ga", 0.1667, 0.3333, 0.1133], ["Ga", 0.3333, 0.6667, 0.1133], ["Ga", 0.3333, 0.1667, 0.1133], ["Ga", 0.5, 0.5, 0.1133], ["Ga", 0.6667, 0.8333, 0.1133], ["Ga", 0.5, 0.0, 0.1133], ["Ga", 0.6667, 0.3333, 0.1133], ["Ga", 0.8333, 0.6667, 0.1133], ["Ga", 0.8333, 0.1667, 0.1133], ["N", 0.1667, 0.6667, 0.1273], ["N", 0.3333, 1.0, 0.1273], ["N", 0.1667, 0.1667, 0.1273], ["N", 0.3333, 0.5, 0.1273], ["N", 0.5, 0.8333, 0.1273], ["N", 0.5, 0.3333, 0.1273], ["N", 0.6667, 0.6667, 0.1273], ["N", 0.8333, 1.0, 0.1273], ["N", 0.6667, 0.1667, 0.1273], ["N", 0.8333, 0.5, 0.1273], ["N", 0.0, 0.8333, 0.1273], ["N", 1.0, 0.3333, 0.1273], ["Ga", 0.1667, 0.6667, 0.1699], ["Ga", 0.3333, 1.0, 0.1699], ["Ga", 0.1667, 0.1667, 0.1699], ["Ga", 0.3333, 0.5, 0.1699], ["Ga", 0.5, 0.8333, 0.1699], ["Ga", 0.5, 0.3333, 0.1699], ["Ga", 0.6667, 0.6667, 0.1699], ["Ga", 0.8333, 1.0, 0.1699], ["Ga", 0.6667, 0.1667, 0.1699], ["Ga", 0.8333, 0.5, 0.1699], ["Ga", 0.0, 0.8333, 0.1699], ["Ga", 1.0, 0.3333, 0.1699], ["N", 0.0, 0.5, 0.1839], ["N", 0.1667, 0.8333, 0.1839], ["N", 0.0, 0.0, 0.1839], ["N", 0.1667, 0.3333, 0.1839], ["N", 0.3333, 0.6667, 0.1839], ["N", 0.3333, 0.1667, 0.1839], ["N", 0.5, 0.5, 0.1839], ["N", 0.6667, 0.8333, 0.1839], ["N", 0.5, 0.0, 0.1839], ["N", 0.6667, 0.3333, 0.1839], ["N", 0.8333, 0.6667, 0.1839], ["N", 0.8333, 0.1667, 0.1839], ["Ga", 0.0, 0.5, 0.2266], ["Ga", 0.1667, 0.8333, 0.2266], ["Ga", 0.0, 0.0, 0.2266], ["Ga", 0.1667, 0.3333, 0.2266], ["Ga", 0.3333, 0.6667, 0.2266], ["Ga", 0.3333, 0.1667, 0.2266], ["Ga", 0.5, 0.5, 0.2266], ["Ga", 0.6667, 0.8333, 0.2266], ["Ga", 0.5, 0.0, 0.2266], ["Ga", 0.6667, 0.3333, 0.2266], ["Ga", 0.8333, 0.6667, 0.2266], ["Ga", 0.8333, 0.1667, 0.2266], ["N", 0.1667, 0.6667, 0.2406], ["N", 0.3333, 1.0, 0.2406], ["N", 0.1667, 0.1667, 0.2406], ["N", 0.3333, 0.5, 0.2406], ["N", 0.5, 0.8333, 0.2406], ["N", 0.5, 0.3333, 0.2406], ["N", 0.6667, 0.6667, 0.2406], ["N", 0.8333, 1.0, 0.2406], ["N", 0.6667, 0.1667, 0.2406], ["N", 0.8333, 0.5, 0.2406], ["N", 0.0, 0.8333, 0.2406], ["N", 1.0, 0.3333, 0.2406], ["H", 0.3333, 1.0, 0.2628], ["H", 0.1667, 0.1667, 0.2628], ["H", 0.3333, 0.5, 0.2628], ["H", 0.5, 0.8333, 0.2628], ["H", 0.6667, 0.6667, 0.2628], ["H", 0.6667, 0.1667, 0.2628], ["H", 0.8333, 0.5, 0.2628], ["H", 0.0, 0.8333, 0.2628], ["H", 1.0, 0.3333, 0.2628], ["Ti", 0.8027, 0.7272, 0.6852], ["O", 0.942, 0.7789, 0.7199], ["O", 0.6827, 0.0596, 0.9191], ["O", 0.9497, 0.6086, 0.8973], ["Ti", 0.4638, 0.1608, 0.6701], ["O", 0.7486, 0.6462, 0.7942], ["O", 0.1687, 0.6096, 0.8565], ["O", 0.2005, 0.0203, 0.9168], ["O", 0.9918, 0.0359, 0.9604], ["O", 0.7697, 0.3576, 0.9226], ["Ti", 0.2712, 0.9863, 0.8756], ["Al", 0.3236, 0.3557, 0.6657], ["N", 0.229, 0.2029, 0.8088], ["N", 0.2379, 0.1447, 0.8679], ["Ti", 0.3268, 0.9899, 0.9407], ["O", 0.1736, 0.8806, 0.7517], ["Al", 0.2983, 0.8532, 0.6768], ["O", 0.3559, 0.2172, 0.6497], ["Al", 0.0685, 0.7161, 0.7338], ["O", 0.2119, 0.8445, 0.9605], ["O", 0.1801, 0.8392, 0.65], ["O", 0.4357, 0.3952, 0.855], ["O", 0.7928, 0.7372, 0.8707], ["Al", 0.9709, 0.96, 0.7261], ["O", 0.3908, 0.2044, 0.7598], ["Al", 0.6833, 0.1993, 0.9432], ["N", 0.4386, 0.9934, 0.7511], ["O", 0.2939, 0.3275, 0.7015], ["O", 0.9387, 0.1921, 0.8121], ["O", 0.307, 0.1423, 0.9619], ["Ti", 0.499, 0.7087, 0.6737], ["O", 0.5324, 0.2318, 0.8093], ["Al", 0.5274, 0.9223, 0.7268], ["O", 0.3295, 0.0141, 0.6961], ["Ti", 0.9152, 0.6767, 0.8661], ["Ti", 0.7992, 0.6911, 0.7562], ["O", 0.1039, 0.4936, 0.7983], ["O", 0.4304, 0.8156, 0.6963], ["O", 0.751, 0.5081, 0.8456], ["Al", 0.084, 0.1978, 0.8294], ["O", 0.2047, 0.3613, 0.7572], ["O", 0.8872, 0.9463, 0.6914], ["O", 0.6753, 0.2993, 0.748], ["Al", 0.5534, 0.9261, 0.897], ["O", 0.959, 0.3578, 0.7568], ["O", 0.3981, 0.9475, 0.9011], ["Ti", 0.5619, 0.1613, 0.7729], ["O", 0.8347, 0.5907, 0.9551], ["O", 0.0016, 0.6716, 0.8262], ["O", 0.6528, 0.2874, 0.651], ["Al", 0.8302, 0.0691, 0.688], ["O", 0.3271, 0.453, 0.9095], ["Al", 0.9381, 0.3341, 0.7954], ["O", 0.6942, 0.8665, 0.961], ["O", 0.5535, 0.8233, 0.7539], ["Ti", 0.1593, 0.1573, 0.9437], ["O", 0.8164, 0.1707, 0.9626], ["Ti", 0.8061, 0.2231, 0.736], ["Ti", 0.0562, 0.4444, 0.8723], ["Al", 0.602, 0.4348, 0.871], ["O", 0.2897, 0.7939, 0.8047], ["O", 0.6167, 0.4941, 0.9058], ["O", 0.4648, 0.5212, 0.6524], ["O", 0.0291, 0.5002, 0.9612], ["Ti", 0.4645, 0.5973, 0.934], ["O", 0.8867, 0.3573, 0.8575], ["Al", 0.2948, 0.832, 0.7689], ["O", 0.8374, 0.7529, 0.6473], ["O", 0.3356, 0.0182, 0.8404], ["O", 0.6293, 0.7031, 0.6959], ["O", 0.1424, 0.4587, 0.7123], ["Al", 0.7159, 0.8209, 0.8874], ["O", 0.1647, 0.3209, 0.9602], ["Al", 0.2431, 0.229, 0.769], ["O", 0.769, 0.5483, 0.6869], ["Ti", 0.3707, 0.204, 0.832], ["O", 0.6692, 0.9299, 0.8678], ["O", 0.565, 0.2596, 0.8665], ["O", 0.6638, 0.5453, 0.7385], ["Ti", 0.8057, 0.0139, 0.9412], ["O", 0.8012, 0.3377, 0.7035], ["O", 0.6867, 0.0474, 0.7097], ["Al", 0.8181, 0.3222, 0.6662], ["O", 0.4606, 0.0036, 0.6525], ["Al", 0.6602, 0.4611, 0.9411], ["O", 0.1705, 0.3374, 0.6508], ["O", 0.9543, 0.0524, 0.8523], ["Al", 0.1573, 0.6478, 0.8199], ["N", 0.1402, 0.1047, 0.7369], ["O", 0.1094, 0.1903, 0.9077], ["O", 0.7206, 0.9023, 0.8101], ["Al", 0.1438, 0.4871, 0.756], ["O", 0.9266, 0.6248, 0.7633], ["N", 0.715, 0.1113, 0.7689], ["Ti", 0.6989, 0.2801, 0.8401], ["O", 0.8073, 0.3781, 0.8032], ["O", 0.144, 0.3404, 0.8564], ["Al", 0.1647, 0.4745, 0.944], ["Al", 0.7804, 0.0318, 0.837], ["O", 0.0643, 0.4531, 0.9121], ["O", 0.825, 0.1634, 0.6558], ["Al", 0.9269, 0.5093, 0.9308], ["Ti", 0.1347, 0.5485, 0.6791], ["O", 0.6219, 0.3058, 0.9635], ["O", 0.1408, 0.7038, 0.6982], ["N", 0.3351, 0.6214, 0.956], ["N", 0.5399, 0.5197, 0.9585], ["O", 0.5583, 0.7649, 0.908], ["Ti", 0.279, 0.3337, 0.8794], ["O", 0.1912, 0.6645, 0.7513], ["O", 0.0738, 0.8723, 0.8712], ["O", 0.9509, 0.1891, 0.7144], ["O", 0.5036, 0.042, 0.9584], ["O", 0.5164, 0.2801, 0.7007], ["Ti", 0.7112, 0.9351, 0.7732], ["Ti", 0.0394, 0.02, 0.8838], ["Ti", 0.2914, 0.0574, 0.7344], ["O", 0.6157, 0.8368, 0.6497], ["O", 0.8659, 0.9478, 0.9081], ["O", 0.8382, 0.888, 0.7539], ["N", 0.9819, 0.47, 0.6542], ["Ti", 0.8461, 0.5627, 0.8047], ["Al", 0.1432, 0.2881, 0.72], ["O", 0.302, 0.6538, 0.6544], ["Ti", 0.6784, 0.4136, 0.7152], ["O", 0.6828, 0.1187, 0.8343]]}, "structure_after_r2scan": {"lattice_angstrom": [[9.567, 5.524, 0.0], [-9.567, 5.524, 0.0], [0.0, 0.0, 45.847]], "sites_fractional": [["Ga", 0.9993, 0.5019, 0.6142], ["Ga", 0.17, 0.8353, 0.6121], ["Ga", 0.998, 0.9953, 0.6062], ["Ga", 0.1607, 0.3348, 0.6119], ["Ga", 0.3244, 0.6629, 0.6129], ["Ga", 0.3328, 0.1708, 0.6099], ["Ga", 0.4961, 0.506, 0.6123], ["Ga", 0.6596, 0.8313, 0.6113], ["Ga", 0.4954, 0.9998, 0.613], ["Ga", 0.6644, 0.332, 0.6115], ["Ga", 0.8323, 0.6732, 0.6123], ["Ga", 0.8326, 0.1657, 0.6143], ["N", 0.1624, 0.6645, 0.5977], ["N", 0.3342, 0.0059, 0.5972], ["N", 0.1631, 0.1657, 0.5977], ["N", 0.3289, 0.5009, 0.5973], ["N", 0.4915, 0.8321, 0.5982], ["N", 0.5014, 0.3399, 0.598], ["N", 0.6631, 0.6679, 0.5977], ["N", 0.8309, 0.999, 0.5993], ["N", 0.6663, 0.1635, 0.5985], ["N", 0.8309, 0.5036, 0.5996], ["N", 0.0024, 0.8327, 0.5968], ["N", 0.9933, 0.3309, 0.5981], ["Ga", 0.1662, 0.6656, 0.5557], ["Ga", 0.3337, 0.0004, 0.5553], ["Ga", 0.1675, 0.168, 0.5547], ["Ga", 0.333, 0.5009, 0.5554], ["Ga", 0.4973, 0.8329, 0.5557], ["Ga", 0.5011, 0.3352, 0.5554], ["Ga", 0.6658, 0.6662, 0.5554], ["Ga", 0.8317, 0.0006, 0.5552], ["Ga", 0.6664, 0.1655, 0.5559], ["Ga", 0.8337, 0.5007, 0.5563], ["Ga", 0.0009, 0.8319, 0.5545], ["Ga", 0.9989, 0.3333, 0.5559], ["N", 0.0, 0.5, 0.5414], ["N", 0.1667, 0.8333, 0.5414], ["N", 0.0, 0.0, 0.5414], ["N", 0.1667, 0.3333, 0.5414], ["N", 0.3333, 0.6667, 0.5414], ["N", 0.3333, 0.1667, 0.5414], ["N", 0.5, 0.5, 0.5414], ["N", 0.6667, 0.8333, 0.5414], ["N", 0.5, 0.0, 0.5414], ["N", 0.6667, 0.3333, 0.5414], ["N", 0.8333, 0.6667, 0.5414], ["N", 0.8333, 0.1667, 0.5414], ["Ga", 0.0, 0.5, 0.4987], ["Ga", 0.1667, 0.8333, 0.4987], ["Ga", 0.0, 0.0, 0.4987], ["Ga", 0.1667, 0.3333, 0.4987], ["Ga", 0.3333, 0.6667, 0.4987], ["Ga", 0.3333, 0.1667, 0.4987], ["Ga", 0.5, 0.5, 0.4987], ["Ga", 0.6667, 0.8333, 0.4987], ["Ga", 0.5, 0.0, 0.4987], ["Ga", 0.6667, 0.3333, 0.4987], ["Ga", 0.8333, 0.6667, 0.4987], ["Ga", 0.8333, 0.1667, 0.4987], ["N", 0.1667, 0.6667, 0.4847], ["N", 0.3333, 1.0, 0.4847], ["N", 0.1667, 0.1667, 0.4847], ["N", 0.3333, 0.5, 0.4847], ["N", 0.5, 0.8333, 0.4847], ["N", 0.5, 0.3333, 0.4847], ["N", 0.6667, 0.6667, 0.4847], ["N", 0.8333, 1.0, 0.4847], ["N", 0.6667, 0.1667, 0.4847], ["N", 0.8333, 0.5, 0.4847], ["N", 0.0, 0.8333, 0.4847], ["N", 1.0, 0.3333, 0.4847], ["Ga", 0.1667, 0.6667, 0.442], ["Ga", 0.3333, 1.0, 0.442], ["Ga", 0.1667, 0.1667, 0.442], ["Ga", 0.3333, 0.5, 0.442], ["Ga", 0.5, 0.8333, 0.442], ["Ga", 0.5, 0.3333, 0.442], ["Ga", 0.6667, 0.6667, 0.442], ["Ga", 0.8333, 1.0, 0.442], ["Ga", 0.6667, 0.1667, 0.442], ["Ga", 0.8333, 0.5, 0.442], ["Ga", 0.0, 0.8333, 0.442], ["Ga", 1.0, 0.3333, 0.442], ["N", 0.0, 0.5, 0.4281], ["N", 0.1667, 0.8333, 0.4281], ["N", 0.0, 0.0, 0.4281], ["N", 0.1667, 0.3333, 0.4281], ["N", 0.3333, 0.6667, 0.4281], ["N", 0.3333, 0.1667, 0.4281], ["N", 0.5, 0.5, 0.4281], ["N", 0.6667, 0.8333, 0.4281], ["N", 0.5, 0.0, 0.4281], ["N", 0.6667, 0.3333, 0.4281], ["N", 0.8333, 0.6667, 0.4281], ["N", 0.8333, 0.1667, 0.4281], ["Ga", 0.0, 0.5, 0.3854], ["Ga", 0.1667, 0.8333, 0.3854], ["Ga", 0.0, 0.0, 0.3854], ["Ga", 0.1667, 0.3333, 0.3854], ["Ga", 0.3333, 0.6667, 0.3854], ["Ga", 0.3333, 0.1667, 0.3854], ["Ga", 0.5, 0.5, 0.3854], ["Ga", 0.6667, 0.8333, 0.3854], ["Ga", 0.5, 0.0, 0.3854], ["Ga", 0.6667, 0.3333, 0.3854], ["Ga", 0.8333, 0.6667, 0.3854], ["Ga", 0.8333, 0.1667, 0.3854], ["N", 0.1667, 0.6667, 0.3714], ["N", 0.3333, 1.0, 0.3714], ["N", 0.1667, 0.1667, 0.3714], ["N", 0.3333, 0.5, 0.3714], ["N", 0.5, 0.8333, 0.3714], ["N", 0.5, 0.3333, 0.3714], ["N", 0.6667, 0.6667, 0.3714], ["N", 0.8333, 1.0, 0.3714], ["N", 0.6667, 0.1667, 0.3714], ["N", 0.8333, 0.5, 0.3714], ["N", 0.0, 0.8333, 0.3714], ["N", 1.0, 0.3333, 0.3714], ["H", 0.3333, 1.0, 0.3492], ["H", 0.1667, 0.1667, 0.3492], ["H", 0.3333, 0.5, 0.3492], ["H", 0.5, 0.8333, 0.3492], ["H", 0.6667, 0.6667, 0.3492], ["H", 0.6667, 0.1667, 0.3492], ["H", 0.8333, 0.5, 0.3492], ["H", 0.0, 0.8333, 0.3492], ["H", 1.0, 0.3333, 0.3492], ["Ga", 0.0043, 0.5004, 0.0005], ["Ga", 0.1729, 0.8322, 0.0005], ["Ga", 0.9987, 0.9996, 0.0015], ["Ga", 0.1712, 0.3337, 0.0015], ["Ga", 0.3371, 0.6629, 0.9962], ["Ga", 0.338, 0.1683, 0.0021], ["Ga", 0.5049, 0.5024, 0.9981], ["Ga", 0.6703, 0.8334, 0.0013], ["Ga", 0.5028, 0.0036, 0.9989], ["Ga", 0.6627, 0.3315, 0.0022], ["Ga", 0.835, 0.6551, 0.9945], ["Ga", 0.8358, 0.1704, 0.0031], ["N", 0.1729, 0.6669, 0.0137], ["N", 0.3368, 0.0006, 0.0146], ["N", 0.1676, 0.1647, 0.0145], ["N", 0.338, 0.5, 0.0141], ["N", 0.5006, 0.8338, 0.0121], ["N", 0.4989, 0.3355, 0.0154], ["N", 0.677, 0.6692, 0.013], ["N", 0.8353, 0.002, 0.0153], ["N", 0.6663, 0.1658, 0.0151], ["N", 0.8358, 0.4969, 0.014], ["N", 0.0001, 0.8291, 0.0108], ["N", 0.005, 0.3345, 0.0148], ["Ga", 0.1685, 0.6666, 0.0561], ["Ga", 0.3342, 0.0001, 0.0568], ["Ga", 0.167, 0.1669, 0.057], ["Ga", 0.3349, 0.5009, 0.0561], ["Ga", 0.499, 0.833, 0.0556], ["Ga", 0.4996, 0.3345, 0.0571], ["Ga", 0.6686, 0.6663, 0.0556], ["Ga", 0.8332, 0.9999, 0.0574], ["Ga", 0.6657, 0.1662, 0.0572], ["Ga", 0.8339, 0.5005, 0.0563], ["Ga", 0.9988, 0.8311, 0.0554], ["Ga", 0.0011, 0.3342, 0.0571], ["N", 0.0, 0.5, 0.0706], ["N", 0.1667, 0.8333, 0.0706], ["N", 0.0, 0.0, 0.0706], ["N", 0.1667, 0.3333, 0.0706], ["N", 0.3333, 0.6667, 0.0706], ["N", 0.3333, 0.1667, 0.0706], ["N", 0.5, 0.5, 0.0706], ["N", 0.6667, 0.8333, 0.0706], ["N", 0.5, 0.0, 0.0706], ["N", 0.6667, 0.3333, 0.0706], ["N", 0.8333, 0.6667, 0.0706], ["N", 0.8333, 0.1667, 0.0706], ["Ga", 0.0, 0.5, 0.1133], ["Ga", 0.1667, 0.8333, 0.1133], ["Ga", 0.0, 0.0, 0.1133], ["Ga", 0.1667, 0.3333, 0.1133], ["Ga", 0.3333, 0.6667, 0.1133], ["Ga", 0.3333, 0.1667, 0.1133], ["Ga", 0.5, 0.5, 0.1133], ["Ga", 0.6667, 0.8333, 0.1133], ["Ga", 0.5, 0.0, 0.1133], ["Ga", 0.6667, 0.3333, 0.1133], ["Ga", 0.8333, 0.6667, 0.1133], ["Ga", 0.8333, 0.1667, 0.1133], ["N", 0.1667, 0.6667, 0.1273], ["N", 0.3333, 1.0, 0.1273], ["N", 0.1667, 0.1667, 0.1273], ["N", 0.3333, 0.5, 0.1273], ["N", 0.5, 0.8333, 0.1273], ["N", 0.5, 0.3333, 0.1273], ["N", 0.6667, 0.6667, 0.1273], ["N", 0.8333, 1.0, 0.1273], ["N", 0.6667, 0.1667, 0.1273], ["N", 0.8333, 0.5, 0.1273], ["N", 0.0, 0.8333, 0.1273], ["N", 1.0, 0.3333, 0.1273], ["Ga", 0.1667, 0.6667, 0.1699], ["Ga", 0.3333, 1.0, 0.1699], ["Ga", 0.1667, 0.1667, 0.1699], ["Ga", 0.3333, 0.5, 0.1699], ["Ga", 0.5, 0.8333, 0.1699], ["Ga", 0.5, 0.3333, 0.1699], ["Ga", 0.6667, 0.6667, 0.1699], ["Ga", 0.8333, 1.0, 0.1699], ["Ga", 0.6667, 0.1667, 0.1699], ["Ga", 0.8333, 0.5, 0.1699], ["Ga", 0.0, 0.8333, 0.1699], ["Ga", 1.0, 0.3333, 0.1699], ["N", 0.0, 0.5, 0.1839], ["N", 0.1667, 0.8333, 0.1839], ["N", 0.0, 0.0, 0.1839], ["N", 0.1667, 0.3333, 0.1839], ["N", 0.3333, 0.6667, 0.1839], ["N", 0.3333, 0.1667, 0.1839], ["N", 0.5, 0.5, 0.1839], ["N", 0.6667, 0.8333, 0.1839], ["N", 0.5, 0.0, 0.1839], ["N", 0.6667, 0.3333, 0.1839], ["N", 0.8333, 0.6667, 0.1839], ["N", 0.8333, 0.1667, 0.1839], ["Ga", 0.0, 0.5, 0.2266], ["Ga", 0.1667, 0.8333, 0.2266], ["Ga", 0.0, 0.0, 0.2266], ["Ga", 0.1667, 0.3333, 0.2266], ["Ga", 0.3333, 0.6667, 0.2266], ["Ga", 0.3333, 0.1667, 0.2266], ["Ga", 0.5, 0.5, 0.2266], ["Ga", 0.6667, 0.8333, 0.2266], ["Ga", 0.5, 0.0, 0.2266], ["Ga", 0.6667, 0.3333, 0.2266], ["Ga", 0.8333, 0.6667, 0.2266], ["Ga", 0.8333, 0.1667, 0.2266], ["N", 0.1667, 0.6667, 0.2406], ["N", 0.3333, 1.0, 0.2406], ["N", 0.1667, 0.1667, 0.2406], ["N", 0.3333, 0.5, 0.2406], ["N", 0.5, 0.8333, 0.2406], ["N", 0.5, 0.3333, 0.2406], ["N", 0.6667, 0.6667, 0.2406], ["N", 0.8333, 1.0, 0.2406], ["N", 0.6667, 0.1667, 0.2406], ["N", 0.8333, 0.5, 0.2406], ["N", 0.0, 0.8333, 0.2406], ["N", 1.0, 0.3333, 0.2406], ["H", 0.3333, 1.0, 0.2628], ["H", 0.1667, 0.1667, 0.2628], ["H", 0.3333, 0.5, 0.2628], ["H", 0.5, 0.8333, 0.2628], ["H", 0.6667, 0.6667, 0.2628], ["H", 0.6667, 0.1667, 0.2628], ["H", 0.8333, 0.5, 0.2628], ["H", 0.0, 0.8333, 0.2628], ["H", 1.0, 0.3333, 0.2628], ["Ti", 0.8106, 0.7341, 0.6856], ["O", 0.9517, 0.7858, 0.7206], ["O", 0.6866, 0.0646, 0.9191], ["O", 0.9594, 0.6217, 0.8984], ["Ti", 0.4732, 0.1677, 0.6707], ["O", 0.7619, 0.6556, 0.7953], ["O", 0.1874, 0.6171, 0.8569], ["O", 0.1878, 0.0128, 0.9181], ["O", 0.9921, 0.0392, 0.9609], ["O", 0.7762, 0.3639, 0.9227], ["Ti", 0.2851, 0.9951, 0.8737], ["Al", 0.3283, 0.3578, 0.6657], ["N", 0.2386, 0.2081, 0.8092], ["N", 0.2649, 0.1559, 0.8701], ["Ti", 0.3259, 0.9915, 0.9404], ["O", 0.1835, 0.8882, 0.7527], ["Al", 0.3081, 0.8627, 0.6773], ["O", 0.3623, 0.2199, 0.6502], ["Al", 0.0779, 0.7245, 0.7345], ["O", 0.2149, 0.8464, 0.9607], ["O", 0.1874, 0.8383, 0.6502], ["O", 0.4498, 0.4048, 0.8544], ["O", 0.8114, 0.7533, 0.8712], ["Al", 0.9801, 0.966, 0.7267], ["O", 0.3993, 0.2098, 0.7607], ["Al", 0.6867, 0.2039, 0.9428], ["N", 0.4486, 0.9999, 0.7511], ["O", 0.3043, 0.3409, 0.7017], ["O", 0.9491, 0.1978, 0.8126], ["O", 0.3107, 0.1451, 0.9615], ["Ti", 0.5042, 0.7099, 0.6741], ["O", 0.5472, 0.241, 0.8098], ["Al", 0.5364, 0.9271, 0.727], ["O", 0.3379, 0.0213, 0.6964], ["Ti", 0.9287, 0.6857, 0.8663], ["Ti", 0.8089, 0.6983, 0.7572], ["O", 0.1161, 0.4992, 0.7988], ["O", 0.4376, 0.8205, 0.6964], ["O", 0.765, 0.5188, 0.8464], ["Al", 0.0929, 0.2021, 0.8296], ["O", 0.2154, 0.3697, 0.7573], ["O", 0.8939, 0.9509, 0.6923], ["O", 0.6856, 0.3056, 0.7486], ["Al", 0.5597, 0.9317, 0.8965], ["O", 0.9688, 0.3635, 0.7575], ["O", 0.4051, 0.9553, 0.9006], ["Ti", 0.5691, 0.1669, 0.7731], ["O", 0.8404, 0.5943, 0.9556], ["O", 0.0173, 0.6774, 0.8267], ["O", 0.6609, 0.2936, 0.6514], ["Al", 0.8402, 0.0761, 0.6887], ["O", 0.3296, 0.4566, 0.9102], ["Al", 0.9497, 0.341, 0.796], ["O", 0.6971, 0.8702, 0.9613], ["O", 0.5615, 0.8285, 0.7542], ["Ti", 0.1601, 0.1552, 0.9431], ["O", 0.8176, 0.1731, 0.9628], ["Ti", 0.8149, 0.2296, 0.7367], ["Ti", 0.0743, 0.4502, 0.8719], ["Al", 0.6141, 0.4424, 0.8709], ["O", 0.3042, 0.7991, 0.8047], ["O", 0.6237, 0.5013, 0.9056], ["O", 0.4697, 0.5228, 0.6524], ["O", 0.0352, 0.5018, 0.9611], ["Ti", 0.4689, 0.6002, 0.9341], ["O", 0.9057, 0.3722, 0.8571], ["Al", 0.3052, 0.8386, 0.7691], ["O", 0.8424, 0.7572, 0.6474], ["O", 0.3473, 0.0245, 0.8384], ["O", 0.6361, 0.7066, 0.6964], ["O", 0.1488, 0.4674, 0.7124], ["Al", 0.7226, 0.8256, 0.8876], ["O", 0.167, 0.322, 0.9599], ["Al", 0.2519, 0.236, 0.7692], ["O", 0.7785, 0.5558, 0.6879], ["Ti", 0.3825, 0.2115, 0.8314], ["O", 0.6794, 0.9366, 0.868], ["O", 0.5808, 0.2689, 0.8669], ["O", 0.6734, 0.5499, 0.7398], ["Ti", 0.8081, 0.018, 0.9415], ["O", 0.81, 0.3442, 0.704], ["O", 0.6969, 0.0533, 0.7105], ["Al", 0.8262, 0.3273, 0.6668], ["O", 0.4671, 0.0086, 0.653], ["Al", 0.6682, 0.467, 0.9407], ["O", 0.1723, 0.3281, 0.6505], ["O", 0.9688, 0.0591, 0.8532], ["Al", 0.1726, 0.6541, 0.8203], ["N", 0.1502, 0.1109, 0.7375], ["O", 0.1159, 0.1928, 0.9071], ["O", 0.7299, 0.9089, 0.8106], ["Al", 0.1531, 0.4945, 0.7568], ["O", 0.9373, 0.6329, 0.764], ["N", 0.724, 0.1175, 0.7696], ["Ti", 0.7134, 0.29, 0.8404], ["O", 0.8209, 0.3875, 0.8035], ["O", 0.1586, 0.344, 0.8562], ["Al", 0.1714, 0.4762, 0.9432], ["Al", 0.7929, 0.0388, 0.8374], ["O", 0.0708, 0.4615, 0.9118], ["O", 0.8317, 0.168, 0.6563], ["Al", 0.9364, 0.5134, 0.9303], ["Ti", 0.1417, 0.5593, 0.6797], ["O", 0.6257, 0.3097, 0.9632], ["O", 0.1494, 0.7136, 0.6988], ["N", 0.3405, 0.6239, 0.956], ["N", 0.545, 0.523, 0.9585], ["O", 0.5658, 0.7713, 0.9081], ["Ti", 0.2949, 0.3392, 0.8793], ["O", 0.1994, 0.6711, 0.7517], ["O", 0.0878, 0.881, 0.8697], ["O", 0.9612, 0.1962, 0.7149], ["O", 0.5035, 0.0446, 0.9583], ["O", 0.5245, 0.2862, 0.7014], ["Ti", 0.7194, 0.9407, 0.7736], ["Ti", 0.0426, 0.0156, 0.8854], ["Ti", 0.3003, 0.064, 0.735], ["O", 0.6194, 0.8372, 0.6499], ["O", 0.8719, 0.9529, 0.9087], ["O", 0.848, 0.8943, 0.7546], ["N", 0.9891, 0.4761, 0.6546], ["Ti", 0.8612, 0.5722, 0.8051], ["Al", 0.1528, 0.2984, 0.7201], ["O", 0.3072, 0.652, 0.6547], ["Ti", 0.6879, 0.4203, 0.7159], ["O", 0.6995, 0.1295, 0.8359]]}, "definitions": "The barrier for holes is the channel's valence edge less the insulator's, and that for electrons is the insulator's conduction edge less the channel's. By our own rule, the glass's valence edge passes over one filled level for every 20 anions, which in oxides usually puts it 0.2 to 0.7 eV under the highest, and with nitrogen can put it further. Its conduction edge passes over up to as many empty levels that are spread over fewer than ten atoms.", "run_times": ["r²SCAN and HSE06 on the channel's crystal (4 atoms): 11 s on 16 vCPUs (Intel Xeon).", "melt, quench and vibrations of the glass with PET-MAD, 6 runs (112 atoms): 2,227 to 2,305 s each on 4 vCPUs (AMD EPYC).", "r²SCAN relaxation of the glass in the DFT code, 6 runs (112 atoms): 220 to 938 s each on 16 vCPUs (AMD EPYC).", "levels of the glass in the DFT code, once with HSE06 and twice with dielectric-dependent PBE0, 6 runs (112 atoms): 280 to 652 s each on 16 vCPUs (AMD EPYC).", "melt and quench of the insulator on the channel with PET-MAD, 10 runs (294 atoms): 1,378 to 2,989 s each on 16 vCPUs (AMD EPYC).", "r²SCAN relaxation of the stack in the DFT code, 10 runs (384 atoms): 382 to 1,257 s each on 16 vCPUs (AMD EPYC, Intel Xeon)."]}